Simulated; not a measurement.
{"formula": "Sc2Au", "space_group": "P-62m", "property": "orbital make-up of the electronic states", "method": {"name": "r²SCAN, with Löwdin's projections of the states", "program": "our DFT code", "known_error": "In our tests on 61 crystals, our DFT code and VASP agreed within 0.05 eV on a centre and 1 point on a share nine times in ten, but another choice of orbitals often changes a share by 10 to 60% of itself, and typically moves a centre by 0.1 eV, or by 0.3 for an early metal's d and 0.7 for a metal's p."}, "notes": ["Our DFT code projects the states on free atoms' orbitals, made orthogonal by Löwdin's method, and our own script averages over energy, so counts and shares are approximate.", "A shell's centre is the mean energy of the middle 80% of its filled states, over all its element's atoms, and its marks are the means around their 10% and 90% points. Its count includes its share of the bonds, so a formally empty shell has one too.", "Energies are from the Fermi level, and states are counted down to −12 eV, or −17 for Sc 3d. A shell may have gaps between its marks, so its centre is a mean and needn't be a level. Weight in a distant band can pull a mark far out, and the centre too.", "Densities of states are of both spins, and are converged to about 5%, except beside narrow peaks and in dips. Those at the Fermi level are averaged over about 0.1 eV, so beside a steep edge they take in its tail.", "The rest of the states lies in shells that aren't named, such as most elements' outer s, or in no orbital, as between the atoms. Most metals' empty p shells aren't projected on, so their neighbours' counts and shares take in part of that weight.", "The d shell of Sc is wide enough to take in part of the neighbours' states, so its weight in the filled states and at the Fermi level can be too high.", "These states are calculated without spin–orbit coupling, which would split Au 5d."], "caution": "The crystal's structure or ground state is in some doubt; see the notes after the results.", "values": {"filled_shells": {"Sc 3d": {"electrons_per_atom": 1.9, "centre_eV": -1.7, "lower_mark_eV": -5.4, "upper_mark_eV": -0.3}, "Au 5d": {"electrons_per_atom": 9.5, "centre_eV": -5.45, "lower_mark_eV": -5.8, "upper_mark_eV": -5.1}}, "states_at_the_fermi_level_per_eV_per_atom": 0.56, "mean_states_per_eV_per_atom_in_ranges_from_the_fermi_level": {"−1.5 to 0 eV": 0.72, "−0.3 to 0 eV": 0.47, "0 to 0.3 eV": 0.53, "0 to 1.5 eV": 1.24}, "shares_at_the_fermi_level_percent": {"Sc 3d": 80, "Au 5d": 3, "the rest": 17}, "states_at_the_fermi_level_per_eV_per_atom_of_its_element": {"Sc 3d": 0.67, "Au 5d": 0.048}}, "structure": {"cell": {"a": 6.993, "c": 4.584}, "sites": [["Sc", "3f", 0.4106, 0, 0], ["Sc", "3g", 0.7427, 0, 0.5], ["Au", "1a", 0, 0, 0], ["Au", "2d", "1/3", "2/3", 0.5]], "relaxed_in": "r²SCAN", "starting_structure": "a calculated one from the Alexandria database"}, "ground_state": {"method": "r²SCAN", "program": "our DFT code", "energy_above_hull_meV_per_atom": 68, "magnetic_order": "none"}, "notes_on_the_results": {"notes": ["Within 1.5 eV of the Fermi level the density of states, per eV and atom and averaged over about 0.1 eV, is highest (2.66) at +0.75 eV. It stays above half of that from +0.38 to +0.97 eV. Within 1.5 eV of the Fermi level it is lowest (0.25) at −1.45 eV.", "The remaining notes are on the crystal's structure and ground state.", "The crystal lies 68 meV per atom above another structure of this formula, one from the Materials Project in space group Pnma."]}, "run_times": {"this_property": ["Our DFT code, r²SCAN single point with density of states (9 atoms, 288 k-points, 1,694-point k-mesh for the density of states): 41 s on 16 vCPUs (Intel Xeon)."]}}